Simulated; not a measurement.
{"formula": "Cs3Ba2PuO6", "space_group": "C2/m", "property": "electric field gradients and quadrupole couplings", "method": {"name": "r²SCAN+U (U = 1 eV on Pu)", "program": "dft", "known_error": "In our tests on 74 crystals, none a known magnet or with a U, 83 quadrupole couplings lay typically 10% from the measured ones, but small ones can be far off, and in four salts with nearly degenerate d orbitals Fe's Mössbauer splittings were mostly 1.6 to 3 times too large."}, "notes": ["The gradients are for atoms at rest. Vzz is the tensor's principal value of largest size. A coupling is the size of eQVzz/h, for the isotope's tabulated quadrupole moment Q (Stone, IAEA, INDC(NDS)-0833, 2021). A site's number counts its element's sites in the structure's order.", "Spin–orbit coupling is left out, which can move the gradients at and beside Pu. In our tests it moved some heavy elements' by next to nothing, and Bi's in Bi₂Se₃ by over half.", "The gradients are those of the magnetic state, whose order, uneven filling of the orbitals or slight distortion can give a site a gradient or an asymmetry that the structure's symmetry forbids. Where it makes a site's atoms differ, the largest is given. An NQR line leaves out the hyperfine field of that order, which would split it.", "The remaining notes are on the crystal's structure and ground state.", "r²SCAN+U can choose the wrong magnetic order, or give one to a crystal that really has none."], "caution": "The crystal's structure or ground state is in some doubt; see the notes after the results.", "structure": {"cell": {"a": 6.658, "b": 11.52, "c": 7.146, "beta": 107.78}, "sites": [["Cs", "2a", 0, 0, 0], ["Cs", "4g", 0, 0.3334, 0], ["Ba", "4h", 0, 0.1665, 0.5], ["Pu", "2d", 0, 0.5, 0.5], ["O", "4i", 0.2852, 0, 0.6802], ["O", "8j", 0.1952, 0.3635, 0.6742]], "relaxed_in": "r²SCAN+U (U = 1 eV on Pu)", "starting_structure": "a calculated one from the Alexandria database"}, "values": {"sites": {"Cs1": {"Vzz_1e21_V_per_m2": -24.8, "asymmetry": 0.11, "isotope": "133Cs", "quadrupole_coupling_size_MHz": 2.06, "highest_NQR_line_MHz": 0.441}, "Cs2": {"Vzz_1e21_V_per_m2": -18.6, "asymmetry": 0.18, "isotope": "133Cs", "quadrupole_coupling_size_MHz": 1.55, "highest_NQR_line_MHz": 0.33}, "Ba": {"Vzz_1e21_V_per_m2": 19.1, "asymmetry": 0.08, "isotope": "137Ba", "quadrupole_coupling_size_MHz": 109, "highest_NQR_line_MHz": 54.7}, "Pu": {"Vzz_1e21_V_per_m2": null}, "O1": {"Vzz_1e21_V_per_m2": 3.11, "asymmetry": 0.06, "Vzz_axis": "towards a neighbouring Pu", "isotope": "17O", "quadrupole_coupling_size_MHz": 1.93, "highest_NQR_line_MHz": 0.578}, "O2": {"Vzz_1e21_V_per_m2": 3.22, "asymmetry": 0.03, "Vzz_axis": "towards a neighbouring Pu", "isotope": "17O", "quadrupole_coupling_size_MHz": 1.99, "highest_NQR_line_MHz": 0.598}}}, "ground_state": {"method": "r²SCAN+U", "program": "dft", "energy_above_hull_meV_per_atom": 0, "magnetic_order": "ferromagnetic", "kind_of_order_is_decided_in_this_method": false}, "notes_on_the_results": {"notes": ["In 10²¹ V/m², Vzz comes out as +20.0 (asymmetry 0.11) at Pu. That isn't given as a value, since the f shell may be partly filled, and this calculation can't be relied on for which of its orbitals are filled.", "By Löwdin's projections, O1's p orbital along the axis of Vzz holds 1.56 electrons, and the two across it 1.65 each on average; O2's p orbital along the axis of Vzz holds 1.56 electrons, and the two across it 1.65 each on average. These counts move charge from anions to cations, so they compare only between sites with like neighbours, and to about 0.03 electron. In our tests an imbalance of under 0.2 electron followed the gradient poorly.", "The remaining notes are on the crystal's structure and ground state.", "The ground state's moments on plutonium are the spins alone, without the orbital moments that spin–orbit coupling brings. The real moments on plutonium, and their order, may be quite different, or they may vanish.", "The magnetic order is undecided, since the lowest states are too close to rank with confidence.", "The gap depends on the order: in r²SCAN+U and on the same k-points, another state, with opposed spins and no net moment, has a gap that is 0.07 eV wider.", "The electrons with a U may settle in several states, and this is the lowest that a search found in this cell."]}, "run_times": {"this_property": ["r²SCAN+U single point with electric field gradients (12 atoms, 160 k-points, spin-polarised): 24 s on 16 vCPUs (AMD EPYC).", "r²SCAN+U single point (12 atoms, 160 k-points, spin-polarised): 49 s on 16 vCPUs (Intel Xeon).", "Together these used 19 vCPU-minutes."]}}